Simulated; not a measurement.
{"formula": "YAu3Ga", "space_group": "Pnma", "property": "relaxed structure and formation energy", "method": {"name": "r²SCAN", "program": "our DFT code", "known_error": "On alloys and other crystals with few anions or none in our tests, it missed measured formation enthalpies by 0.05 eV per atom and volumes by 1.5% on average. Its competing phases and elements may have used any of our builds. Put on one zero, their energies agreed within 0.13 meV per atom in nine of ten, but about one magnetic run in fifty ended in another state."}, "notes": ["A learned potential took the relaxation's first steps, and DFT finished it. No distortion of lower symmetry was looked for, except any that an order of spins or orbitals brings, so the crystal may be unstable against one.", "The values with spin–orbit coupling rest on a further run, with no atom moved. All the others leave it out. In our tests on six compounds, our DFT code and VASP differed by 0.01 eV per atom on average in the coupling's effect on the formation energy.", "The hull is built from a list of measured and predicted phases of these elements, in the same method. Most of those were relaxed by a learned potential and then loosely by DFT, which in a few left the potential's cell as it was.", "In our tests the cohesive energies of 22 transition metals missed by 0.4 eV per atom on average, and a compound carries its elements' errors in proportion.", "The states at the Fermi level are averaged over about 0.1 eV.", "A label such as Au1 counts that element's sites, in the structure's order.", "The formation energy is relative to hcp Y (ferromagnetic in r²SCAN, unlike the real metal; the moments lower that metal by about 40 meV per Y atom), fcc Au and α-Ga.", "Our list of phases has no other structure of this formula, so none was compared."], "values": {"formation_energy_eV_per_atom": -0.635, "energy_above_hull_meV_per_atom": 20, "cohesive_energy_eV_per_atom": 4.08, "band_gap_eV": 0.0, "states_at_fermi_level_per_eV_per_atom": 0.38, "unenhanced_sommerfeld_coefficient_mJ_per_K2_per_mol_of_atoms": 0.89, "density_g_per_cm3": 12.79, "volume_Å3_per_atom": 19.47, "magnetic_order": "none", "formation_energy_with_spin_orbit_eV_per_atom": -0.649, "band_gap_with_spin_orbit_eV": 0.0, "states_at_fermi_level_with_spin_orbit_per_eV_per_atom": 0.38, "dimensions_of_bonding": 3, "is_polar": false, "nearest_neighbours_Å": {"Au–Ga": 2.49, "Au–Au": 2.74, "Y–Au": 3.0}, "neighbours": {"Y": "11 Au at 3.00 to 3.47 Å and 3 Ga (2 at 3.15 and 1 at 3.21 Å)", "Au1": "3 Ga (1 at 2.55 and 2 at 2.96 Å), 6 Au at 2.74 to 3.31 Å and 3 Y (2 at 3.08 and 1 at 3.17 Å)", "Au2": "5 Au at 2.74 to 3.04 Å, 2 Ga at 2.84 Å and 4 Y (2 at 3.00, 1 at 3.39 and 1 at 3.43 Å)", "Au3": "2 Ga at 2.49 and 2.56 Å (138° apart), 5 Au (1 at 2.86, 2 at 3.04 and 2 at 3.24 Å) and 4 Y (2 at 3.00, 1 at 3.39 and 1 at 3.47 Å)", "Ga": "7 Au at 2.49 to 2.96 Å and 3 Y (2 at 3.15 and 1 at 3.21 Å)"}, "lowest_mixture_of_other_formulas": [{"formula": "YAu3", "space_group": "Pmmn", "share_of_atoms": 0.356, "formation_energy_eV_per_atom": -0.759, "structure_is_from": "the Materials Project"}, {"formula": "YAu2Ga2", "space_group": "P4/nmm", "share_of_atoms": 0.333, "formation_energy_eV_per_atom": -0.667, "structure_is_from": "OQMD"}, {"formula": "Y2Au9Ga3", "space_group": "C2/c", "share_of_atoms": 0.311, "formation_energy_eV_per_atom": -0.525, "structure_is_from": "Alexandria"}], "energy_above_that_mixture_meV_per_atom": 20}, "structure": {"cell": {"a": 8.983, "b": 4.74, "c": 9.144}, "sites": [["Y", "4c", 0.2362, 0.25, 0.0022], ["Au", "4c", 0.0734, 0.25, 0.3962], ["Au", "4c", 0.392, 0.25, 0.3447], ["Au", "4c", 0.3957, 0.25, 0.6569], ["Ga", "4c", 0.1114, 0.25, 0.6727]], "relaxed_in": "r²SCAN", "before_relaxation": {"source": "a calculated one from the Alexandria database", "space_group": "Pnma", "cell": {"a": 9.087, "b": 4.763, "c": 9.253}, "sites": [["Y", "4c", 0.2356, 0.25, 0.0042], ["Au", "4c", 0.0729, 0.25, 0.3958], ["Au", "4c", 0.3896, 0.25, 0.3441], ["Au", "4c", 0.398, 0.25, 0.6563], ["Ga", "4c", 0.1135, 0.25, 0.6726]]}}, "notes_on_the_results": {"notes": ["The relaxed crystal is itself among the listed phases, one from Alexandria.", "No lower state came from starting with parallel or opposed spins."]}, "run_times": {"relaxation_and_ground_state": ["The learned potential PET-MAD, first guess at the structure, which DFT may not use (20 atoms): 13 s on 4 vCPUs (Intel Xeon).", "Our DFT code, r²SCAN single point, 4 runs (20 atoms): from 15 s (24 k-points, spin-polarised) to 40 s (80 k-points, light settings) on 4 vCPUs, summing to 93 s.", "Our DFT code, r²SCAN single point, 9 runs: from 11 s to 34 s (both of those: 20 atoms, 90 k-points, spin-polarised, light settings) on 16 vCPUs, summing to 3.0 min.", "Our DFT code, r²SCAN relaxation, 2 runs (20 atoms): 35 s (108 k-points, 7 steps) and 60 s (224 k-points, 6 steps) on 16 vCPUs (Intel Xeon).", "Our DFT code, r²SCAN single point with band energies (20 atoms, 108 k-points, bands at 129 k-points): 23 s on 16 vCPUs (AMD EPYC).", "Our DFT code, r²SCAN single point with density of states (20 atoms, 54 k-points, 432-point k-mesh for the density of states): 14 s on 16 vCPUs (AMD EPYC).", "Our DFT code, r²SCAN+SOC single point with density of states (20 atoms, 54 k-points, 432-point k-mesh for the density of states): 73 s on 16 vCPUs (AMD EPYC).", "Together these used 1.8 vCPU-hours."]}}